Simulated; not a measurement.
{"formula": "Fe3NiIr2", "space_group": "Cmmm", "property": "orbital make-up of the electronic states", "method": {"name": "r²SCAN, with Löwdin's projections of the states", "program": "our DFT code", "known_error": "In our tests on 61 crystals, our DFT code and VASP agreed within 0.05 eV on a centre and 1 point on a share nine times in ten, but another choice of orbitals often changes a share by 10 to 60% of itself, and typically moves a centre by 0.1 eV, or by 0.3 for an early metal's d and 0.7 for a metal's p."}, "notes": ["Our DFT code projects the states on free atoms' orbitals, made orthogonal by Löwdin's method, and our own script averages over energy, so counts and shares are approximate.", "A shell's centre is the mean energy of the middle 80% of its filled states, over all its element's atoms, and its marks are the means around their 10% and 90% points. Its count includes its share of the bonds, so a formally empty shell has one too.", "Energies are from the Fermi level, and states are counted down to −12 eV. A shell may have gaps between its marks, so its centre is a mean and needn't be a level. Weight in a distant band can pull a mark far out, and the centre too.", "Densities of states are of both spins, and are converged to about 5%, except beside narrow peaks and in dips. Those at the Fermi level are averaged over about 0.1 eV, so beside a steep edge they take in its tail.", "The rest of the states lies in shells that aren't named, such as most elements' outer s, or in no orbital, as between the atoms. Most metals' empty p shells aren't projected on, so their neighbours' counts and shares take in part of that weight.", "These states are calculated without spin–orbit coupling, which would split Ir 5d.", "The remaining notes are on the crystal's structure and ground state.", "r²SCAN puts the magnetic metals Cr, Fe and Co too low in energy beside many of their compounds, so one that has been made can seem unstable, most of all where that element is among its competing phases.", "r²SCAN can give a metal moments that are too large, or that the real one lacks, and can choose the wrong order."], "structure": {"cell": {"a": 3.84, "b": 11.447, "c": 3.457}, "sites": [["Fe", "2a", 0, 0, 0], ["Fe", "4i", 0, 0.3363, 0], ["Ni", "2c", 0.5, 0, 0.5], ["Ir", "4j", 0, 0.1633, 0.5]], "relaxed_in": "r²SCAN", "starting_structure": "a calculated one from the Alexandria database"}, "values": {"filled_shells": {"Fe 3d": {"electrons_per_atom": 6.5, "centre_eV": -3.57, "lower_mark_eV": -5.6, "upper_mark_eV": -1.1}, "Ni 3d": {"electrons_per_atom": 8.8, "centre_eV": -1.99, "lower_mark_eV": -4.0, "upper_mark_eV": -0.8}, "Ir 5d": {"electrons_per_atom": 8.1, "centre_eV": -3.41, "lower_mark_eV": -5.8, "upper_mark_eV": -0.9}}, "states_at_the_fermi_level_per_eV_per_atom": 0.5, "mean_states_per_eV_per_atom_in_ranges_from_the_fermi_level": {"−1.5 to 0 eV": 1.14, "−0.3 to 0 eV": 0.54, "0 to 0.3 eV": 0.47, "0 to 1.5 eV": 1.03}, "shares_at_the_fermi_level_percent": {"Fe 3d": 45, "Ir 5d": 26, "Ni 3d": 16, "the rest": 14}, "states_at_the_fermi_level_per_eV_per_atom_of_its_element": {"Fe 3d": 0.46, "Ni 3d": 0.48, "Ir 5d": 0.39}}, "ground_state": {"method": "r²SCAN", "program": "our DFT code", "energy_above_hull_meV_per_atom": 48, "magnetic_order": "antiferromagnetic"}, "notes_on_the_results": {"notes": ["Within 1.5 eV of the Fermi level the density of states, per eV and atom and averaged over about 0.1 eV, is highest (1.86) at the upper end of that range. Within 1.5 eV of the Fermi level it is lowest (0.47) at +0.20 eV."]}, "run_times": {"this_property": ["Our DFT code, r²SCAN single point with density of states (12 atoms, 10×10×10 k-mesh, 18×18×18 k-mesh for the density of states, spin-polarised): 2.4 min on 16 vCPUs (AMD EPYC)."]}}